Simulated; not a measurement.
{"formula": "Cu2InGaTe4", "space_group": "I-42m", "property": "electronic permittivity and Born charges", "method": {"name": "HSE06 perturbation theory, with the ions held, on the structure from r²SCAN+rVV10", "program": "dft", "known_error": "In our tests of HSE06 on 19 crystals without moments, the electronic permittivity was typically 2% from the measured one, and at worst 35% too low."}, "notes": ["The structure's stability wasn't tested in HSE06.", "The remaining notes are on the crystal's structure and ground state.", "The ground state's two gaps alone don't show whether spin–orbit coupling has inverted the bands.", "r²SCAN+rVV10 puts Cu's and Ag's filled d levels too high, so such a compound's gap is typically 0.6 to 1.1 eV too narrow, and can close.", "With spin–orbit coupling a gap in r²SCAN+rVV10 is usually too narrow, unless the bands are inverted, so it needn't be nearer the real one than the gap without."], "caution": "Some of these results are doubtful; see the notes after them.", "structure": {"cell": {"a": 6.108, "c": 12.147}, "sites": [["Cu", "4d", 0, 0.5, 0.25], ["In", "2a", 0, 0, 0], ["Ga", "2b", 0, 0, 0.5], ["Te", "8i", 0.2376, 0.2376, 0.3631]], "relaxed_in": "r²SCAN+rVV10", "starting_structure": "a calculated one from the Alexandria database"}, "values": {"electronic_permittivity": null, "refractive_index": null, "principal_refractive_indices": null, "birefringence": null, "reflectance_below_the_gap": null, "electronic_polarisability_Å3_per_formula_unit": null, "electronic_permittivity_tensor": null, "born_charges_e": null}, "ground_state": {"method": "r²SCAN+rVV10", "program": "dft", "energy_above_hull_meV_per_atom": 4, "magnetic_order": "none"}, "notes_on_the_results": {"notes": ["The numbers that follow are only as calculated, and are too unsure to count as results. The response to a field didn't converge with the k-points of our usual mesh, and no finer one was run.", "Electronic permittivity ε∞, with the ions held: 8.70 in the plane of a and b and 8.91 along c, with a mean of 8.77. Well below the gap and above the vibrations, the mean gives a refractive index of 2.962, and the birefringence is 0.035, with the higher index for a field along c.", "Born charges in e, as means over directions: Cu +0.80, In +2.84 (principal values +2.52, +3.00 and +3.00), Ga +2.60, Te −1.76 (principal values −2.53, −1.62 and −1.13).", "Where the gap without exact exchange is narrow or closed, as it is here, HSE06's electronic permittivity can be far off.", "Spin–orbit coupling more than halves the gap in r²SCAN+rVV10, so these values, which leave it out, may be far off."]}, "run_times": {"this_property": ["HSE06 single point (8 atoms, 32 k-points): 49 s on 16 vCPUs (Intel Xeon).", "HSE06 DFPT permittivity and Born charges with their ground state (8 atoms, 32 k-points): 7.6 min on 16 vCPUs (AMD EPYC).", "Together these used 2.2 vCPU-hours."]}}